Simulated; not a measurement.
{"formula": "AgZn2InTe4", "space_group": "I-42m", "property": "effective masses", "method": {"name": "r²SCAN+rVV10 without spin–orbit coupling or phonons, as the bare bands' conductivity masses, averaged over each edge's carriers at 300 K", "program": "The DFT code and BoltzTraP2 26.3.1", "known_error": "In our tests against HSE06 with spin–orbit coupling, r²SCAN's mean masses were 8% off for the electrons of 12 semiconductors and 13% off for the holes of nine, which were mostly too light."}, "notes": ["A carrier's mass is the harmonic mean over directions.", "The distance to the next band is the least at one k-point, among the states within 0.1 eV of the edge.", "Spin–orbit coupling on its heavy atoms can change the masses markedly.", "Spin–orbit coupling splits a degenerate valence top, and can make the holes' density-of-states mass lighter.", "The remaining notes are on the crystal's structure and ground state.", "r²SCAN+rVV10 puts Cu's and Ag's filled d levels too high, so such a compound's gap is typically 0.6 to 1.1 eV too narrow, and can close.", "With spin–orbit coupling a gap in r²SCAN+rVV10 is usually too narrow, so it needn't be nearer the real one than the gap without."], "structure": {"cell": {"a": 6.259, "c": 12.528}, "sites": [["Ag", "2a", 0, 0, 0], ["Zn", "4d", 0, 0.5, 0.25], ["In", "2b", 0, 0, 0.5], ["Te", "8i", 0.2472, 0.2472, 0.1335]], "relaxed_in": "r²SCAN+rVV10", "starting_structure": "a calculated one from the Materials Project"}, "values": {"electron_mass_mₑ": 0.1, "electron_masses_by_direction_mₑ": {"in the ab plane": 0.1, "along c": 0.11}, "electron_density_of_states_mass_mₑ": 0.098, "effective_density_of_conduction_states_at_300_K_per_cm3": 7.7e+17, "conduction_bottom_at": "Γ", "distance_to_the_next_conduction_band_eV": 1.19, "hole_mass_mₑ": 0.48, "hole_masses_by_direction_mₑ": {"in the ab plane": 0.46, "along c": 0.54}, "hole_density_of_states_mass_mₑ": 1.1, "effective_density_of_valence_states_at_300_K_per_cm3": 2.8e+19, "valence_top_at": "Γ", "distance_to_the_next_valence_band_eV": 0.0}, "ground_state": {"method": "r²SCAN+rVV10", "program": "dft", "energy_above_hull_meV_per_atom": 10, "magnetic_order": "none"}, "notes_on_the_results": {"notes": ["Two bands meet at the valence top."]}, "run_times": {"this_property": ["r²SCAN+rVV10 single point with band energies (8 atoms, 36 k-points, bands at 27 k-points): 22 s on 4 vCPUs (AMD EPYC).", "r²SCAN+rVV10 single point with band energies, 5 runs (8 atoms, 36 k-points): from 27 s (bands at 116 k-points) to 56 s (bands at 320 k-points) on 16 vCPUs, summing to 3.6 min.", "BoltzTraP2, band interpolation and Boltzmann transport (8 atoms, 4 bands, 617 irreducible k-points): 11 s on 4 vCPUs (AMD EPYC).", "Together these used 61 vCPU-minutes."]}}